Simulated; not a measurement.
{"material": "amorphous SiO₂/largely crystalline HfO₂ with an oxide layer of 50% Dy and 50% Zr, at 3.6×10¹⁴ cations/cm²", "family": "thinner and thicker dipole layers between amorphous silica and largely crystalline hafnia", "design": {"dopant": "Dy", "codopant": "Zr", "share": 50, "cations": 4}, "added_cations_1e14_per_cm2": {"Dy": 1.81, "Zr": 1.81}, "method": "Learned potentials made this structure. NEP89 quenched the two films, and PET-MAD relaxed them, and then, with every mass set to 25 u, melted the middle of the stack at 5000 K, held it at 3200 K for 4.5 ps, cooled it to 1400 K in 9 ps and then to 100 K, and relaxed it. r²SCAN in our DFT code at 500 eV (PAW, Γ point, dipole correction) then relaxed it for up to 12 steps, towards 0.12 eV/Å. Atoms tagged 0 stayed where the potentials put them, and those tagged 2 moved as one body. The undoped stacks' and crystalline oxides' values were calculated beforehand in our DFT code, with the same PAW files. A threshold shift is the vacuum step of a blank, which is the same stack with a layer of HfO₂, less this stack's. The learned potential is poor for open 4f shells, so it melted Y in place of Dy, and only the DFT relaxation tells the two apart. There Dy is trivalent, with its 4f electrons held in the core, so their levels are left out of the gap. The blank's layer has as many cations as this one. What HSE06 adds to the blank is taken from a blank with eight. No cell was tested for whether bonds still join the silica to the hafnia.", "check_against_measurements": "At this dose the method failed its check. With La, Al and Y, mean shifts from the blank were 0.165 V off, where predicting no shift gives 0.166, though the three came out in the measured order. From the stack with no layer, which wasn't the check's zero, they were 0.05 V off. The measured values were interpolated or scaled from other doses, and the other elements and quantities are unchecked at this one. Measured with Dy alone, in other stacks: about −0.25 V from a 1 nm cap, of which an unknown share reached the interface (Van Elshocht et al., Journal of Vacuum Science and Technology B 27, 209, 2009). No measured shift was compared for Zr.", "limits": "There is no silicon channel, gate metal or fixed charge, and the layer was put at the interface by hand. The potentials have no explicit long-range electrostatics. PET-MAD's energies favour large dipoles more than r²SCAN's do, so it probably exaggerates differences between layers. The slab's free faces can set its gap. The melt's height is fixed by an assumed volume for each oxide, which the added thickness mostly repeats.", "note": "This is one small glass. Its step scatters from glass to glass by 0.6 to 1.2 V, depending on the layer, so only the mean of many is a prediction. A state's shares are as our DFT code divides it among the atoms, and another division would give other shares.", "caution": "Some of these results are doubtful; see the notes after them.", "zero_of_the_shifts": "The blank only adds HfO₂ to HfO₂, which should shift nothing, yet its vacuum step lies 0.21 ± 0.05 V from that of the stack with no layer, for an unknown cause. So the zero of these shifts is unsure by about that much, and those from the blank were mostly more negative than the measured ones. This layer's mean shift is negative from the blank and positive from the stack with no layer, so the calculation doesn't show which way it moves a threshold.", "threshold_shift_of_all_cells_V": {"mean": -0.064, "standard_error": 0.065, "cells": 128, "mean_from_the_stack_with_no_layer": 0.15}, "r2SCAN": {"vacuum_step_hafnia_less_silica_eV": -1.261, "slab_gap_eV": 4.234, "highest_filled_state_shares": {"Si": 0.0, "O": 0.95, "Hf": 0.03, "Zr": 0.02, "Dy": 0.0}, "lowest_empty_state_shares": {"Si": 0.0, "O": 0.39, "Hf": 0.6, "Zr": 0.0, "Dy": 0.0}, "threshold_shift_V": 0.081, "largest_force_left_eV_per_angstrom": 0.263, "dopants": {"Dy": {"effective_coordination_number": 4.89, "oxygen_bond_angstrom": 2.214, "share_of_its_oxygens_on_Si": 0.4, "share_of_its_oxygens_on_Hf": 0.7}, "Zr": {"effective_coordination_number": 5.22, "oxygen_bond_angstrom": 2.08, "share_of_its_oxygens_on_Si": 0.09, "share_of_its_oxygens_on_Hf": 0.91}}, "Si_O_Si_bridges": 44, "oxygens_on_one_Si": 8, "O_O_bonds": 0}, "structure_from_the_learned_potentials": {"cell_angstrom": [10.5, 10.5, 28.0], "elements": "Si O O O O O O O O O Si Si O Si O O O O O Si O O Si Si Si O O Si O O O O O Si Si Si Si O O O Si O Si O O Si O Si O O O O O O O Si Si O O Si O Si Si O O Si O O O O O Si Hf Hf O Hf Hf O O O Hf O Hf O O O O O O O O O O O Hf Hf O O O O O O O O O O O Hf O O O Hf O Hf Hf O Hf O O Hf O Hf Hf O O Hf O O Hf O O Hf Hf O Hf O O O Hf O Hf O O Hf Zr Dy O O O O O O Dy Zr O", "tags": "01001000000011111010000110011010001111010101011010101011001001100001111011121212221222222221112211222112122112121211121212221112211121211112122111111111111", "positions_angstrom": [[1.001, 0.464, 6.403], [0.669, 9.348, 10.371], [0.733, 9.462, 5.777], [10.414, 1.648, 6.062], [2.514, 9.007, 12.206], [9.079, 9.995, 8.741], [3.467, 5.588, 7.616], [7.79, 6.24, 5.415], [2.524, 7.428, 5.79], [0.857, 7.606, 7.728], [3.625, 1.691, 6.867], [9.263, 5.832, 5.998], [2.385, 0.992, 12.166], [5.608, 9.483, 13.807], [4.721, 0.104, 12.936], [7.08, 4.234, 12.107], [7.593, 6.744, 11.638], [1.061, 4.887, 7.965], [0.014, 9.868, 13.015], [0.24, 6.236, 8.358], [2.949, 3.075, 7.354], [9.174, 3.035, 8.095], [0.988, 7.881, 6.126], [8.091, 5.245, 11.358], [2.731, 4.155, 11.269], [4.939, 6.402, 5.467], [7.831, 2.153, 6.037], [1.298, 2.156, 12.426], [0.208, 6.408, 9.935], [4.55, 7.909, 7.548], [5.204, 1.968, 10.36], [6.599, 3.22, 8.095], [0.977, 0.293, 8.009], [2.572, 4.368, 8.228], [9.05, 1.62, 11.32], [0.046, 10.391, 9.296], [0.436, 6.069, 11.503], [7.396, 9.131, 10.634], [10.41, 6.859, 5.406], [5.708, 8.305, 12.602], [3.802, 6.824, 6.582], [7.964, 2.439, 10.38], [9.294, 2.764, 6.471], [8.003, 4.851, 9.766], [5.089, 1.95, 6.199], [6.519, 7.882, 11.236], [3.163, 4.292, 9.723], [7.906, 3.385, 9.072], [10.166, 1.95, 12.489], [3.947, 0.714, 8.101], [7.114, 9.783, 14.305], [9.305, 6.053, 7.622], [10.12, 1.158, 10.213], [6.349, 5.993, 7.577], [1.933, 5.494, 11.76], [3.46, 10.294, 11.907], [7.565, 9.588, 9.071], [6.233, 4.165, 5.64], [0.383, 7.462, 12.317], [6.339, 5.727, 5.971], [6.504, 0.295, 8.845], [4.964, 0.674, 9.401], [0.864, 8.997, 11.988], [2.498, 0.951, 5.956], [7.126, 8.416, 8.052], [6.422, 2.822, 6.508], [9.533, 4.225, 5.746], [9.644, 5.132, 11.874], [5.675, 7.315, 9.928], [3.904, 3.626, 12.281], [4.154, 10.162, 10.43], [5.906, 7.376, 8.282], [0.089, 3.487, 15.267], [8.86, 2.391, 18.547], [6.68, 8.834, 18.04], [8.758, 6.876, 22.166], [3.644, 0.097, 16.65], [1.755, 8.131, 20.581], [3.454, 4.093, 18.843], [1.758, 0.156, 20.776], [3.507, 9.543, 21.065], [5.257, 8.131, 20.583], [3.206, 5.232, 16.85], [0.011, 5.727, 22.589], [3.507, 2.92, 22.536], [8.758, 5.404, 20.78], [0.008, 8.166, 22.538], [5.256, 2.88, 20.58], [7.004, 2.919, 22.535], [7.007, 8.169, 22.541], [3.509, 0.48, 22.59], [7.286, 5.259, 16.142], [3.358, 1.416, 15.309], [8.822, 3.152, 14.283], [3.508, 4.292, 21.065], [0.008, 9.541, 21.068], [9.484, 6.954, 17.279], [9.162, 9.459, 15.911], [0.008, 2.918, 22.534], [7.007, 0.479, 22.594], [1.758, 2.881, 20.58], [7.038, 5.96, 18.954], [10.352, 4.062, 18.991], [3.508, 5.729, 22.592], [1.62, 2.931, 13.826], [8.757, 8.131, 20.583], [5.26, 0.155, 20.776], [1.878, 8.27, 18.423], [4.755, 3.56, 16.517], [5.256, 5.406, 20.776], [0.022, 1.365, 15.728], [7.007, 9.542, 21.07], [4.898, 9.424, 15.32], [1.759, 6.876, 22.163], [5.012, 2.607, 18.247], [5.713, 2.817, 13.977], [10.352, 10.464, 17.194], [8.757, 0.155, 20.78], [1.638, 3.771, 16.715], [5.258, 1.627, 22.163], [3.339, 5.051, 14.928], [8.757, 1.627, 22.165], [5.257, 6.877, 22.166], [7.006, 5.73, 22.59], [1.763, 6.728, 17.116], [5.7, 7.343, 18.715], [0.223, 9.28, 18.893], [0.008, 0.479, 22.59], [1.759, 1.628, 22.163], [6.97, 3.188, 18.581], [3.139, 1.542, 18.119], [3.742, 3.188, 14.45], [7.006, 4.292, 21.065], [4.374, 6.66, 17.533], [0.009, 4.292, 21.064], [1.757, 9.545, 16.765], [5.456, 0.778, 17.412], [0.241, 1.494, 18.533], [8.468, 5.419, 17.68], [1.76, 5.406, 20.773], [1.653, 2.885, 18.497], [3.504, 8.17, 22.535], [8.757, 2.881, 20.581], [6.157, 2.524, 12.021], [7.073, 10.135, 16.522], [0.135, 7.323, 15.612], [7.806, 1.165, 12.302], [1.496, 3.104, 11.151], [3.56, 9.189, 18.86], [9.077, 3.518, 16.863], [8.442, 0.528, 17.937], [7.446, 1.451, 15.747], [9.058, 0.576, 14.197], [7.243, 3.401, 15.379], [0.002, 5.396, 14.948]]}, "structure_after_r2SCAN": {"cell_angstrom": [10.5, 10.5, 28.0], "elements": "Si O O O O O O O O O Si Si O Si O O O O O Si O O Si Si Si O O Si O O O O O Si Si Si Si O O O Si O Si O O Si O Si O O O O O O O Si Si O O Si O Si Si O O Si O O O O O Si Hf Hf O Hf Hf O O O Hf O Hf O O O O O O O O O O O Hf Hf O O O O O O O O O O O Hf O O O Hf O Hf Hf O Hf O O Hf O Hf Hf O O Hf O O Hf O O Hf Hf O Hf O O O Hf O Hf O O Hf Zr Dy O O O O O O Dy Zr O", "tags": "01001000000011111010000110011010001111010101011010101011001001100001111011121212221222222221112211222112122112121211121212221112211121211112122111111111111", "positions_angstrom": [[1.001, 0.464, 6.403], [0.633, 9.193, 10.276], [0.733, 9.462, 5.777], [10.414, 1.648, 6.062], [2.455, 8.818, 12.082], [9.079, 9.995, 8.741], [3.467, 5.588, 7.616], [7.79, 6.24, 5.415], [2.524, 7.428, 5.79], [0.857, 7.606, 7.728], [3.625, 1.691, 6.867], [9.263, 5.832, 5.998], [2.292, 0.795, 11.877], [5.425, 9.292, 13.725], [4.567, -0.093, 12.85], [7.001, 4.2, 12.073], [7.651, 6.705, 11.628], [1.061, 4.887, 7.965], [-0.067, 9.767, 12.834], [0.24, 6.236, 8.358], [2.949, 3.075, 7.354], [9.174, 3.035, 8.095], [0.988, 7.881, 6.126], [8.052, 5.178, 11.342], [2.702, 4.035, 11.241], [4.939, 6.402, 5.467], [7.831, 2.153, 6.037], [1.263, 1.972, 12.25], [0.21, 6.365, 9.941], [4.55, 7.909, 7.548], [5.173, 1.874, 10.358], [6.599, 3.22, 8.095], [0.977, 0.293, 8.009], [2.572, 4.368, 8.228], [9.051, 1.527, 11.265], [0.06, 10.325, 9.272], [0.407, 5.929, 11.491], [7.405, 9.071, 10.61], [10.41, 6.859, 5.406], [5.71, 8.168, 12.54], [3.802, 6.824, 6.582], [8.016, 2.438, 10.371], [9.294, 2.764, 6.471], [7.952, 4.85, 9.741], [5.089, 1.95, 6.199], [6.551, 7.804, 11.194], [3.16, 4.28, 9.719], [7.906, 3.385, 9.072], [10.125, 1.886, 12.458], [3.947, 0.714, 8.101], [6.83, 9.851, 14.298], [9.305, 6.053, 7.622], [10.18, 1.083, 10.216], [6.349, 5.993, 7.577], [1.889, 5.349, 11.78], [3.389, 10.106, 11.754], [7.565, 9.588, 9.071], [6.233, 4.165, 5.64], [0.331, 7.32, 12.332], [6.339, 5.727, 5.971], [6.504, 0.295, 8.845], [4.954, 0.606, 9.383], [0.809, 8.842, 11.89], [2.498, 0.951, 5.956], [7.126, 8.416, 8.052], [6.422, 2.822, 6.508], [9.533, 4.225, 5.746], [9.611, 4.988, 11.804], [5.693, 7.244, 9.912], [3.86, 3.426, 12.206], [4.171, 9.999, 10.325], [5.906, 7.376, 8.282], [-0.123, 3.136, 14.937], [8.61, 1.9, 18.053], [6.547, 8.461, 17.895], [8.614, 6.317, 21.804], [3.475, -0.378, 16.435], [1.61, 7.571, 20.22], [3.294, 3.618, 18.507], [1.613, -0.403, 20.415], [3.363, 8.984, 20.704], [5.112, 7.572, 20.222], [2.986, 4.827, 16.595], [-0.134, 5.167, 22.228], [3.363, 2.36, 22.175], [8.613, 4.845, 20.418], [-0.137, 7.607, 22.177], [5.111, 2.321, 20.218], [6.859, 2.359, 22.174], [6.862, 7.61, 22.179], [3.364, -0.08, 22.228], [7.233, 5.023, 16.088], [3.268, 1.005, 15.13], [8.507, 2.718, 14.138], [3.363, 3.732, 20.704], [-0.137, 8.982, 20.706], [9.464, 6.609, 17.054], [9.014, 9.1, 15.614], [-0.136, 2.359, 22.173], [6.862, -0.08, 22.233], [1.613, 2.322, 20.219], [6.942, 5.58, 18.728], [10.21, 3.69, 18.641], [3.364, 5.17, 22.231], [1.616, 2.633, 13.686], [8.612, 7.572, 20.222], [5.115, -0.404, 20.414], [1.775, 7.744, 18.069], [4.763, 3.148, 16.28], [5.112, 4.846, 20.415], [-0.154, 1.026, 15.522], [6.862, 8.982, 20.708], [4.641, 8.943, 15.113], [1.614, 6.317, 21.802], [4.853, 2.153, 18.001], [5.682, 2.47, 13.863], [10.271, 10.001, 16.929], [8.612, -0.405, 20.419], [1.479, 3.381, 16.39], [5.114, 1.067, 21.802], [3.365, 4.684, 14.73], [8.613, 1.068, 21.804], [5.112, 6.317, 21.804], [6.861, 5.171, 22.228], [1.576, 6.294, 16.648], [5.591, 6.871, 18.382], [0.149, 8.782, 18.556], [-0.136, -0.08, 22.229], [1.614, 1.069, 21.802], [6.814, 2.854, 18.393], [2.966, 1.113, 17.833], [3.696, 2.794, 14.299], [6.861, 3.733, 20.703], [3.978, 6.272, 17.518], [-0.136, 3.733, 20.703], [1.598, 9.058, 16.416], [5.281, 0.316, 17.217], [0.043, 1.087, 18.204], [8.535, 5.079, 17.632], [1.616, 4.847, 20.412], [1.473, 2.437, 18.15], [3.359, 7.611, 22.174], [8.612, 2.321, 20.22], [6.208, 2.419, 11.957], [6.984, 9.824, 16.477], [-0.035, 6.963, 15.259], [7.787, 0.936, 12.108], [1.46, 2.999, 11.035], [3.372, 8.803, 18.496], [9.0, 3.29, 16.576], [8.399, -0.106, 17.836], [7.428, 1.336, 16.164], [8.902, 0.287, 14.034], [7.044, 3.191, 15.395], [-0.174, 5.032, 14.568]]}, "notes_on_the_results": {"known_limit": "Where our DFT code holds a lanthanide's 4f shell in the core, it uses pslibrary's PAW files with an added f projector. That projector was set by agreement with VASP, so a repeat in VASP isn't wholly independent. "}, "run_times": ["melt and quench of 2 cells with the learned potential PET-MAD, 64 runs (155 atoms): 1,913 to 5,503 s each on 4 vCPUs (AMD EPYC, Intel Xeon).", "r²SCAN relaxation in our DFT code, 128 runs (155 atoms): 96 to 713 s each on 16 vCPUs (AMD EPYC, Intel Xeon).", "HSE06 single point in our DFT code, 4 runs (155 atoms): 552 to 812 s each on 16 vCPUs (AMD EPYC)."]}